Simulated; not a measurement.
{"property": "hyperfine couplings of a paramagnetic defect, as ESR and ENDOR would see them", "host": "crystalline InGaZnO₄, with Ga and Zn ordered in rows", "formula": "InGaZnO4", "defect": "Li on a site of Zn next to N on a site of O", "symbol": "Li_Zn–N_O", "charge": -1, "spin_S": "1/2", "lies_on": "site 3 of O's 4 kinds (2 Ga and 2 Zn at a mean 2.03 Å in the crystal)", "method": "Every coupling is calculated by DFT, and not measured, in the plane-wave PAW program VASP 6.6.1 (a patched build), with the tensors as in Szász, Hornos, Marsman and Gali (Phys. Rev. B 88, 075202). Each is under its method's name: the screened hybrid HSE06; DD-PBE0, an unscreened hybrid with a share of 1/ε∞ = 0.247 of exact exchange (with ε∞ from r²SCAN in our DFT code); the meta-GGA r²SCAN; or the GGA PBEsol. With less exact exchange a trapped carrier tends to spread further. The cell has 168 sites, on r²SCAN's lattice from our DFT code, with the Γ point alone, a cutoff of 435 eV and the PAW files Ga_d_GW, In_d, Li_sv_GW, N, O and Zn_GW. The starting structure and the spin came from an earlier search over sites, shapes and spins, in r²SCAN and HSE06 in our DFT code. HSE06 relaxed it at that spin, aiming at forces under 0.05 eV/Å. Each method was then made self-consistent at that one structure and spin, from HSE06's orbitals. The contact term includes VASP's perturbative term for the core's polarisation at N and O, which VASP finds with a GGA's potential in every method. It leaves out the frozen core's polarisation at Ga, In and Zn. The calculation is scalar-relativistic, with no spin–orbit coupling, and so has no g shift and no orbital term. It has no vibrations either. Nuclear spins, moments and abundances are from EasySpin's table, after Stone (IAEA INDC(NDS)-0658 and 0650). For Zn the quadrupole moment is from Stone's later table (INDC(NDS)-0833).", "lab_check": "For nuclei other than transition-metal guests' own, the method passed its check against 73 measured couplings of 45 centres: HSE06's median error in a coupling's size was 7%, with 65 within 30%. DD-PBE0's was 7%, r²SCAN's 10% and PBEsol's 19%. HSE06's median error in 16 measured quadrupole couplings' sizes was 8%, and 58 of 71 centres had the point group of their source's model. Signs weren't checked, and many of the measured values were read from abstracts or from others' tables. Another 8 measured centres have no finished calculation.", "known_error": "In tests in HSE06 on a few centres, the largest coupling of the atom with the most spin changed by up to 7% in a cell twice as large (5 centres, in SiC, AlN, Si₃N₄ and HfO₂), by up to 3% with a higher cutoff and finer grids (9 centres), and by under 1% when relaxed further (10). In the first two of those tests, weaker couplings changed by up to 11% and 6%. All of those were at the Γ point. For five more centres in smaller cells of InGaZnO₄, In₂O₃ and ZnO, three of them at a mean-value point, the higher cutoff and finer grids changed none by over 4%. In narrower gaps the spin reaches further, and the errors are larger: for Se⁺ in Si, in PBEsol, 512 sites on a mesh changed the nearest Si's coupling by about 20%, and a weaker one by over a factor of two. Each PAW file was tested on a few small radicals or free ions, against all-electron X2C in PySCF in the same functional, with the coupling's operator by our own code. Each isotope below has VASP's error in a for the worst test with s-like spin, and for the worst with pure p or d spin, whose a comes from polarisation alone, where there was such a test. Those errors are percentages of the all-electron HSE06 value, and a positive one lies on the side away from zero. With p or d spin, much of r²SCAN's and PBEsol's difference from HSE06 in a is this error in the core's treatment, so b and the atoms' spins compare the functionals more fairly. The field gradients weren't tested in that way. Quadrupole couplings of B, Zn, Ga, Ge and In may be somewhat off. Searching 61 defects again, with three times the random moves, found a lower state at 7 of their 183 stable charges (4%).", "definitions": "Couplings are for H = S·A·I, with the state's whole spin S, and include the sign of the isotope's magnetic moment. The isotropic part a is the contact term. The axial part b is half of the dipolar principal value of largest size, so an axial tensor has a + 2b along its axis and a − b across it. At g = 2, 28.0 MHz splits a line by 1 mT. Vzz is the electric field gradient's principal value of largest size, and η is |Vxx − Vyy|/|Vzz|. In the methods other than HSE06, b and Vzz are from the principal values whose axes lie nearest to HSE06's. An atom's spin is the net spin, in electrons, of all the space that is nearer to it than to any other atom, so a vacancy's is shared among its neighbours. The parts by angular momentum are those within its PAW sphere, which misses much of a diffuse orbital and can take in some of a neighbour's. Places are in Å from the defect's middle. They and the axes are in the Cartesian frame of the primitive cell below. A small v is a vacancy.", "notes": ["The quadrupole coupling of Li may be somewhat too large. "], "structure_in_HSE06": {"in_words": "One Li lies on a 5-fold site of Zn, with 4 O at 1.89 to 2.03 Å. One N lies on a 4-fold site of O, with 2 Ga at 1.90 Å and 1 Zn at 1.96 Å. Those two atoms are 2.57 Å apart.", "atoms_as_element_x_y_z_spin": ["Li -0.03 -0.02 -1.29 0.01", "N 0.03 0.02 1.29 0.88", "O -0.06 -0.04 -3.18 0.00", "Ga 0.01 1.92 1.33 -0.01", "Ga 1.67 -0.95 1.33 -0.01", "Zn -1.66 -0.96 1.38 0.00", "O 0.04 1.90 -0.76 0.02", "O 1.67 -0.92 -0.76 0.02", "O -1.76 -1.01 -0.92 0.01", "O 1.66 -0.96 3.33 0.02", "O 0.00 1.92 3.33 0.02", "O -1.65 -0.95 3.43 0.02"]}, "spin_on_all_atoms_by_element": {"HSE06": {"Ga": -0.01, "In": 0.0, "Li": 0.01, "N": 0.88, "O": 0.12, "Zn": 0.0}, "DD-PBE0": {"Ga": -0.01, "In": 0.0, "Li": 0.01, "N": 0.88, "O": 0.12, "Zn": 0.0}, "r²SCAN": {"Ga": -0.02, "In": 0.0, "Li": 0.01, "N": 0.86, "O": 0.14, "Zn": 0.01}, "PBEsol": {"Ga": -0.01, "In": 0.0, "Li": 0.01, "N": 0.8, "O": 0.19, "Zn": 0.01}}, "isotopes": {"¹⁴N": {"I": "1", "γ/2π_MHz/T": 3.078, "Q_barn": 0.02044, "natural_abundance_percent": 99.632, "tests_on_radicals": {"with s-like spin": {"all_electron_a_in_HSE06_MHz": 127, "VASP's_error_percent": {"HSE06": 2, "r²SCAN": 13, "PBEsol": 5}}, "with pure p spin": {"all_electron_a_in_HSE06_MHz": 26.2, "VASP's_error_percent": {"HSE06": 6, "r²SCAN": 67, "PBEsol": 22}}, "VASP's_error_in_b_in_HSE06_percent": 3}}, "⁷Li": {"I": "3/2", "γ/2π_MHz/T": 16.548, "Q_barn": -0.04, "natural_abundance_percent": 92.41, "tests_on_radicals": {"with s-like spin": {"all_electron_a_in_HSE06_MHz": 385, "VASP's_error_percent": {"HSE06": -5, "r²SCAN": -7, "PBEsol": -4}}}}, "⁶⁹Ga": {"I": "3/2", "γ/2π_MHz/T": 10.248, "Q_barn": 0.171, "natural_abundance_percent": 60.108, "tests_on_radicals": {"with s-like spin": {"all_electron_a_in_HSE06_MHz": 1783, "VASP's_error_percent": {"HSE06": -1, "r²SCAN": -3, "PBEsol": 0}}, "with pure p spin": {"all_electron_a_in_HSE06_MHz": -310, "VASP's_error_percent": {"HSE06": 22, "r²SCAN": 31, "PBEsol": 5}}, "VASP's_error_in_b_in_HSE06_percent": -2}}, "¹¹⁵In": {"I": "9/2", "γ/2π_MHz/T": 9.386, "Q_barn": 0.77, "natural_abundance_percent": 95.71, "tests_on_radicals": {"with s-like spin": {"all_electron_a_in_HSE06_MHz": 3007, "VASP's_error_percent": {"HSE06": -3, "r²SCAN": 0, "PBEsol": 1}}, "with pure p spin": {"all_electron_a_in_HSE06_MHz": -489, "VASP's_error_percent": {"HSE06": -3, "r²SCAN": 2, "PBEsol": -2}}, "VASP's_error_in_b_in_HSE06_percent": 0}}, "⁶⁷Zn": {"I": "5/2", "γ/2π_MHz/T": 2.669, "Q_barn": 0.122, "natural_abundance_percent": 4.1, "tests_on_radicals": {"with s-like spin": {"all_electron_a_in_HSE06_MHz": 577, "VASP's_error_percent": {"HSE06": -2, "r²SCAN": -1, "PBEsol": 0}}, "VASP's_error_in_b_in_HSE06_percent": 3}}, "¹⁷O": {"I": "5/2", "γ/2π_MHz/T": -5.774, "Q_barn": -0.0256, "natural_abundance_percent": 0.038, "tests_on_radicals": {"with s-like spin": {"all_electron_a_in_HSE06_MHz": -275, "VASP's_error_percent": {"HSE06": 3, "r²SCAN": 15, "PBEsol": 6}}, "with pure p spin": {"all_electron_a_in_HSE06_MHz": -58.8, "VASP's_error_percent": {"HSE06": 5, "r²SCAN": 69, "PBEsol": 19}}, "VASP's_error_in_b_in_HSE06_percent": 2}}}, "about_the_shells": "No symmetry was imposed on the runs. The approximate point group has those of the crystal's operations that keep the nearby atoms within 0.07 Å (0.2 Å in a flexible network, if its bonds match), and the main spins and their couplings within 15%, in HSE06 or on a mesh if one was run. Spins and tensors are averaged over it, since the supercell and its k-point often have less symmetry than the defect. Where they split like nuclei by more than that, the group found is too low. A shell is the nuclei of one element that lie about as far from the defect's middle and whose principal values match within about 5% of the largest, by symmetry or by chance. Its values are their mean, and its place, neighbours and axis are those of one of them. Only the defect's own atoms, those with the most spin and the most strongly coupled are given, and none that lies nearly as close to the defect's image in the next cell. The values are for one frozen structure, whose spin can be gathered on fewer atoms than ESR finds. A real centre that hops or tunnels between like distortions shows their average, and one on another of the host's sites may differ.", "approximate_point_group": "Cs", "shells": [{"nucleus": "¹⁴N", "count": 1, "role": "the defect's own and the one with the most spin in HSE06", "place_Å": "0.03 0.02 1.29", "neighbours": "2 Ga at 1.90 Å and 1 Zn at 1.96 Å", "spin_on_each_atom": {"HSE06": 0.881, "DD-PBE0": 0.881, "r²SCAN": 0.865, "PBEsol": 0.797}, "spin_in_its_sphere_in_HSE06": {"s": 0.023, "p": 0.577}, "isotropic_a_MHz": {"HSE06": 33.4, "DD-PBE0": 33.2, "r²SCAN": 62.8, "PBEsol": 25.9}, "core's_part_of_a_in_HSE06_MHz": -41.4, "axial_b_MHz": {"HSE06": 40.8, "DD-PBE0": 40.8, "r²SCAN": 40.6, "PBEsol": 36.9}, "principal_values_in_HSE06_MHz": [115, -7.36, -7.35], "axis_of_b_in_HSE06": "-0.03 -0.02 1.00", "quadrupole_coupling_eQVzz/h_MHz": {"HSE06": 4.35, "DD-PBE0": 4.36, "r²SCAN": 4.14, "PBEsol": 3.67}, "η_in_HSE06": 0.26}, {"nucleus": "⁷Li", "count": 1, "role": "the defect's own", "place_Å": "-0.03 -0.02 -1.29", "from_the_nearest_atom_with_the_most_spin_Å": 2.57, "neighbours": "4 O at 1.89 to 2.03 Å", "spin_on_each_atom": {"HSE06": 0.01, "DD-PBE0": 0.01, "r²SCAN": 0.008, "PBEsol": 0.009}, "isotropic_a_MHz": {"HSE06": -0.78, "DD-PBE0": -0.79, "PBEsol": -0.88}, "axial_b_MHz": {"HSE06": 2.05, "DD-PBE0": 2.05, "r²SCAN": 1.97, "PBEsol": 1.8}, "principal_values_in_HSE06_MHz": [3.31, -2.88, -2.78], "axis_of_b_in_HSE06": "0.03 0.02 1.00", "quadrupole_coupling_eQVzz/h_MHz": {"HSE06": 0.07, "DD-PBE0": 0.07, "r²SCAN": 0.07, "PBEsol": 0.07}}, {"nucleus": "⁶⁹Ga", "count": 2, "place_Å": "0.01 1.92 1.33", "from_the_nearest_atom_with_the_most_spin_Å": 1.9, "neighbours": "4 O at 1.88 to 2.09 Å and 1 N at 1.90 Å", "spin_on_each_atom": {"HSE06": -0.007, "DD-PBE0": -0.007, "r²SCAN": -0.009, "PBEsol": -0.006}, "spin_in_its_sphere_in_HSE06": {"s": -0.007, "p": -0.01, "d": 0.004}, "isotropic_a_MHz": {"HSE06": -133, "DD-PBE0": -132, "r²SCAN": -136, "PBEsol": -123}, "axial_b_MHz": {"HSE06": 1.48, "DD-PBE0": 1.49, "r²SCAN": 1.64, "PBEsol": 1.21}, "principal_values_in_HSE06_MHz": [-136, -133, -130], "axis_of_b_in_HSE06": "-0.07 -0.04 1.00", "quadrupole_coupling_eQVzz/h_MHz": {"HSE06": -22.0, "DD-PBE0": -22.0, "r²SCAN": -21.6, "PBEsol": -21.1}, "η_in_HSE06": 0.66}, {"nucleus": "¹¹⁵In", "count": 1, "place_Å": "0.00 0.00 4.42", "from_the_nearest_atom_with_the_most_spin_Å": 3.14, "neighbours": "6 O at 2.15 to 2.22 Å", "spin_on_each_atom": {"HSE06": -0.001, "DD-PBE0": -0.001, "r²SCAN": -0.001, "PBEsol": 0.0}, "spin_in_its_sphere_in_HSE06": {"s": -0.001, "p": -0.002}, "isotropic_a_MHz": {"HSE06": -35.0, "DD-PBE0": -34.6, "r²SCAN": -34.9, "PBEsol": -28.5}, "axial_b_MHz": {"HSE06": -0.29, "DD-PBE0": -0.3, "r²SCAN": -0.44, "PBEsol": -0.24}, "principal_values_in_HSE06_MHz": [-35.6, -35.0, -34.5], "axis_of_b_in_HSE06": "-0.41 -0.24 0.88", "quadrupole_coupling_eQVzz/h_MHz": {"HSE06": 152, "DD-PBE0": 151, "r²SCAN": 144, "PBEsol": 146}, "η_in_HSE06": 0.84}, {"nucleus": "⁶⁷Zn", "count": 1, "place_Å": "-1.66 -0.96 1.38", "from_the_nearest_atom_with_the_most_spin_Å": 1.96, "neighbours": "1 N at 1.96 Å and 3 O at 1.98 to 2.05 Å", "spin_on_each_atom": {"HSE06": 0.003, "DD-PBE0": 0.003, "r²SCAN": 0.004, "PBEsol": 0.01}, "spin_in_its_sphere_in_HSE06": {"s": -0.007, "p": -0.006, "d": 0.012}, "isotropic_a_MHz": {"HSE06": -27.2, "DD-PBE0": -27.1, "r²SCAN": -29.8, "PBEsol": -25.7}, "axial_b_MHz": {"HSE06": -1.28, "DD-PBE0": -1.28, "r²SCAN": -1.56, "PBEsol": -1.96}, "principal_values_in_HSE06_MHz": [-29.8, -26.5, -25.4], "axis_of_b_in_HSE06": "-0.50 0.87 0.00", "quadrupole_coupling_eQVzz/h_MHz": {"HSE06": -13.4, "DD-PBE0": -13.4, "r²SCAN": -12.8, "PBEsol": -12.4}, "η_in_HSE06": 0.27}, {"nucleus": "¹⁷O", "count": 2, "place_Å": "0.04 1.90 -0.76", "from_the_nearest_atom_with_the_most_spin_Å": 2.78, "neighbours": "2 Ga at 1.85 to 2.09 Å, 1 Zn at 1.95 Å and 1 Li at 1.99 Å", "spin_on_each_atom": {"HSE06": 0.024, "DD-PBE0": 0.024, "r²SCAN": 0.028, "PBEsol": 0.036}, "spin_in_its_sphere_in_HSE06": {"s": 0.002, "p": 0.021}, "isotropic_a_MHz": {"HSE06": -12.5, "DD-PBE0": -12.5, "r²SCAN": -13.7, "PBEsol": -11.0}, "core's_part_of_a_in_HSE06_MHz": 3.29, "axial_b_MHz": {"HSE06": -4.5, "DD-PBE0": -4.49, "r²SCAN": -5.15, "PBEsol": -6.12}, "principal_values_in_HSE06_MHz": [-21.5, -8.14, -7.92], "axis_of_b_in_HSE06": "-0.02 0.74 -0.67", "quadrupole_coupling_eQVzz/h_MHz": {"HSE06": -3.16, "DD-PBE0": -3.17, "r²SCAN": -3.06, "PBEsol": -3.0}, "η_in_HSE06": 0.89}, {"nucleus": "¹⁷O", "count": 2, "place_Å": "1.66 -0.96 3.33", "from_the_nearest_atom_with_the_most_spin_Å": 2.79, "neighbours": "1 Ga at 2.00 Å and 3 In at 2.19 to 2.21 Å", "spin_on_each_atom": {"HSE06": 0.022, "DD-PBE0": 0.022, "r²SCAN": 0.024, "PBEsol": 0.029}, "spin_in_its_sphere_in_HSE06": {"s": 0.001, "p": 0.019}, "isotropic_a_MHz": {"HSE06": -7.99, "DD-PBE0": -7.99, "r²SCAN": -8.12, "PBEsol": -5.47}, "core's_part_of_a_in_HSE06_MHz": 3.11, "axial_b_MHz": {"HSE06": -4.17, "DD-PBE0": -4.16, "r²SCAN": -4.61, "PBEsol": -5.12}, "principal_values_in_HSE06_MHz": [-16.3, -3.94, -3.7], "axis_of_b_in_HSE06": "0.70 -0.40 0.60", "quadrupole_coupling_eQVzz/h_MHz": {"HSE06": -1.05, "DD-PBE0": -1.04, "r²SCAN": -0.99, "PBEsol": -1.02}, "η_in_HSE06": 0.21}, {"nucleus": "¹⁷O", "count": 1, "place_Å": "-1.65 -0.95 3.43", "from_the_nearest_atom_with_the_most_spin_Å": 2.9, "neighbours": "1 Zn at 2.05 Å and 3 In at 2.15 Å", "spin_on_each_atom": {"HSE06": 0.017, "DD-PBE0": 0.017, "r²SCAN": 0.02, "PBEsol": 0.026}, "spin_in_its_sphere_in_HSE06": {"s": 0.001, "p": 0.015}, "isotropic_a_MHz": {"HSE06": -8.01, "DD-PBE0": -8.02, "r²SCAN": -8.42, "PBEsol": -7.24}, "core's_part_of_a_in_HSE06_MHz": 2.45, "axial_b_MHz": {"HSE06": -3.4, "DD-PBE0": -3.4, "r²SCAN": -3.89, "PBEsol": -4.6}, "principal_values_in_HSE06_MHz": [-14.8, -4.75, -4.45], "axis_of_b_in_HSE06": "-0.60 -0.35 0.72", "quadrupole_coupling_eQVzz/h_MHz": {"HSE06": 0.9, "DD-PBE0": 0.91, "r²SCAN": 0.83, "PBEsol": 0.59}, "η_in_HSE06": 0.04}], "agreement_between_methods": {"about": "Each is against HSE06. The overlap is 1 − Σ|s − s′|/Σ(|s| + |s′|) over all atoms, and is 1 where their spins are the same. The counts and the mean are over the shells above that have a principal value of 5 MHz or more in HSE06, and the mean is of the changes' sizes, in the principal value whose axis lies nearest to that of HSE06's largest. DD-PBE0 has nearly HSE06's share of exact exchange in this host, so their agreement is little test.", "DD-PBE0": {"overlap_of_the_atoms'_spins": 1.0, "shells_with_the_same_sign_of_a": "7 of 7", "same_strongest_shell": true, "mean_change_in_the_largest_principal_value_percent": 0}, "r²SCAN": {"overlap_of_the_atoms'_spins": 0.98, "shells_with_the_same_sign_of_a": "7 of 7", "same_strongest_shell": false, "mean_change_in_the_largest_principal_value_percent": 10}, "PBEsol": {"overlap_of_the_atoms'_spins": 0.92, "shells_with_the_same_sign_of_a": "7 of 7", "same_strongest_shell": true, "mean_change_in_the_largest_principal_value_percent": 9}}, "host_crystal": {"space_group": "P2/m", "primitive_cell_Å": ["6.6346 0.0248 0.0275", "-1.6479 2.8543 0.0000", "1.6985 0.9806 8.6074"], "supercell_matrix": [[-2, -3, 1], [0, 3, -1], [-1, -3, -1]], "nearest_image_Å": 13.2}, "run_times": ["a rough start in PBEsol or PBEsol+U, an HSE06 relaxation, and the couplings in HSE06 and then in the three other methods, in VASP (168 atoms): 7,157 s on 32 vCPUs (AMD EPYC)."]}